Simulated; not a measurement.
{"film": "amorphous In–Ga–Zn oxide (In:Ga:Zn = 4:2:3)", "defect": "one H in an oxygen vacancy", "method": "Plane-wave PAW DFT in VASP 6.6.1, with the potentials In_d, Ga_d_GW, Zn, O and H, at 450 eV, in a periodic amorphous cell of about 72 metal atoms, made self-consistent at the one k-point (¼, ¼, ¼). Each run begins with a rough one in PBEsol, which in a charged cell gives a BRMIX warning, as it starts from neutral atoms. Every run is a single point at a structure that r²SCAN relaxed in our DFT code, in a cell that a learned potential had quenched. A defect's structure is a minimum from a search about one site. It needn't be the lowest there, nor its charge the stable one. The cell has one defect for about 100 O, and a uniform background cancels any charge. Its O are matched to the perfect film's by the least movement, which also names any vacant site, and a distance from the defect is from the nearest of that site and its H. r²SCAN and LAK are meta-GGAs, and HSE06 is a screened hybrid. A quadrupole coupling, as NMR sees it, is C_Q = eQV_zz/h, where V_zz is the largest principal value in size of the electric field gradient at the nucleus, with the atoms at rest and no spin. η is that tensor's asymmetry, from 0 to 1, and near 1 the sign of C_Q means little. Q is 2.85783 for ²H, −25.58 for ¹⁷O, 772 for ¹¹⁵In, 107 for ⁷¹Ga and 122 for ⁶⁷Zn, in mb (Pyykkö, Mol. Phys. 116, 1328, 2018), the last good to 8%. The cores are frozen, so their polarisation is left out. The atoms described are any H, any hydroxyl's O, the nearest metal to any H on metal and, where electrons are trapped, the nearby metal or pair of metals whose spheres gain most s electrons in r²SCAN. Beside an H, those must also match the metals that hold the electrons in our DFT code. If that leaves no O or no metal, the most changed one is added, which is that within 4 Å whose 1s level the defect moves most, up or down. In, Ga and Zn count as bonded to O within 2.65, 2.35 and 2.5 Å, and to H within 2.45, 2.2 and 2.25, and H to O within 1.3.", "film's_making": "The film is modelled by 6 cubic, periodic and stoichiometric cells of 168 atoms, with no surface and no hydrogen of their own. A learned potential cooled each from a melt, at 10 K/ps from 1,900 to 700 K, at no pressure. 2 more of this film's cells were dropped for beginning to crystallise. r²SCAN relaxed the cells to zero pressure, though a cube keeps a shear stress of about 1 GPa, and aged them: it put a vacancy (neutral, and +2) or a proton at each O, or a hydride beside each metal atom, relaxed, undid that and relaxed again, and kept any form that was over 0.04 eV lower with no O–O or metal–metal bond. A wider search can still find lower ones. A sputtered or ALD film isn't made so, and its structure may differ.", "known_errors": "Against PySCF's r²SCAN with all electrons in 11 small molecules, the gradients at In, Ga and Zn were on average 10 to 12% too small with the usual potentials, and 2 to 4% with semicore ones, which free the next s and p shells. With either they were about 4% too small at O, and 3% too large at H. In four cells of amorphous InGaZnO₄, semicore potentials raised In's by 10%, Ga's by 9% and Zn's by 4%. No value here is corrected for that. In five defects' cells with the usual potentials, a cutoff of 600 eV or four k-points moved an element's in r²SCAN by under 1% on average. No larger cell was tried, and no second code has repeated a film.", "lab_check": "Against seven measured couplings of Zn, Ga and O in crystalline oxides and hydroxides, r²SCAN's median miss was 20%, which misses our bar of 15%, LAK's 20% and HSE06's 18%. r²SCAN's were 20 to 26% too small at three Ga, 43% at the one Zn, and up to 17% too large at three O. With semicore potentials, which we tried afterwards, its median miss was 18%. We found none at In or H, or in a film.", "series": "Quadrupole couplings: single H atoms in oxygen vacancies in amorphous In–Ga–Zn oxide (In:Ga:Zn = 4:2:3)", "cell": {"name": "cell 1, site 167, from a later search", "atoms_with_no_defect": "In32 Ga16 Zn24 O96", "side_Å": 12.83, "film's_density_g/cm³": 6.04}, "charge": "−1", "hydrogen_is": "H on metal", "metals_about_the_vacant_site_in_the_perfect_film": "In2Ga", "atoms_within_4_Å_of_the_defect_or_described_below,_by_their_numbers_in_this_cell,_xyz_in_Å": "the vacant site: -0.79 -1.40 0.00; H 167: 0.00 0.00 0.00; Ga 38: 1.05 -0.80 -0.89; In 27: -2.03 -2.60 -0.43; In 10: -0.51 -1.68 1.79; In 11: -1.50 1.55 0.34; O 88: 2.43 -0.16 0.25; O 90: -1.96 0.64 -1.49; In 19: 1.81 1.79 0.40; O 103: 0.17 2.50 -0.72; O 160: -1.48 0.30 2.14; O 128: 0.66 -0.26 -2.60; O 105: 1.65 -2.51 -1.06; O 111: -1.74 -2.44 -2.58; O 125: -0.42 -4.34 -0.47; O 149: 0.49 2.19 2.12; O 141: -3.50 -1.96 1.59; Ga 33: 1.26 -3.85 0.14; O 157: 1.32 -3.00 1.80; O 112: 1.19 -0.71 3.11; O 142: -4.03 -1.47 -1.07; In 30: -1.45 -0.46 -3.23; In 4: 0.80 1.96 -2.93; Zn 70: -3.48 -0.06 2.03; O 80: 2.58 1.96 -1.69; O 150: -2.96 -4.33 0.39; O 153: -1.11 -3.01 3.35; Ga 35: -3.78 0.39 -1.42; In 9: 2.89 -1.45 1.93; In 25: -0.02 0.93 3.67; O 130: -3.67 1.12 0.50", "about_this_form": ["In r²SCAN this form's highest filled level lies over the conduction edge or within 0.3 eV of it, so in a larger cell the band may take its electrons.", "Its H is bonded as at charge +1, and metals nearby trap the two further electrons. Except in Ga-rich films with no In, such forms nearly always lie over their site's form at +1 in HSE06, even with the Fermi level at the conduction edge."], "nuclei": [{"nucleus": "²H of atom 167", "is": "an H on metal", "neighbours_(and_how_many_O_each_metal_has)": "Ga at 1.59 Å (3 O), In at 2.18 Å (5 O); nearest O at 2.45 and 2.55 Å", "C_Q_MHz": {"r²SCAN": 0.077, "LAK": 0.081, "HSE06": 0.079}, "η": {"r²SCAN": 0.05, "LAK": 0.06, "HSE06": 0.06}}, {"nucleus": "¹⁷O of atom 105", "is": "the most changed O within 4 Å", "neighbours_(and_how_many_O_each_metal_has)": "Ga at 1.81 Å (3 O), Ga at 1.84 Å (4 O), Zn at 1.98 Å (4 O)", "from_the_defect_Å": 2.88, "in_the_perfect_film": "Ga at 1.81 Å (4 O), Ga at 1.83 Å (4 O), Zn at 1.95 Å (4 O)", "moved_from_there_Å": 0.18, "in_the_perfect_film_in_r²SCAN": {"C_Q_MHz": 4.27, "η": 0.72}, "C_Q_MHz": {"r²SCAN": 4.91, "LAK": 4.59, "HSE06": 5.05}, "η": {"r²SCAN": 0.72, "LAK": 0.75, "HSE06": 0.73}}, {"nucleus": "⁷¹Ga of atom 38", "is": "the nearest metal to an H on metal", "neighbours": "O at 1.81, 1.84 and 1.90 Å; H at 1.59 Å; nearest metal Zn at 2.95 Å", "from_the_defect_Å": 1.59, "in_the_perfect_film": "O at 1.81, 1.82, 1.84 and 1.87 Å; nearest metal Ga at 3.01 Å", "moved_from_there_Å": 0.42, "in_the_perfect_film_in_r²SCAN": {"C_Q_MHz": 12.9, "η": 0.36}, "C_Q_MHz": {"r²SCAN": 30.2, "LAK": 30.3, "HSE06": 31.1}, "η": {"r²SCAN": 0.43, "LAK": 0.42, "HSE06": 0.43}}, {"nucleus": "¹¹⁵In of atom 27", "is": "a metal with a share of the trapped electrons", "neighbours": "O at 2.13, 2.18, 2.36, 2.38 and 2.58 Å; nearest metal In at 2.84 Å", "from_the_defect_Å": 1.78, "in_the_perfect_film": "O at 2.09, 2.09, 2.13, 2.28, 2.36 and 2.51 Å; nearest metal Ga at 3.09 Å", "moved_from_there_Å": 0.35, "s_electrons_gained_in_r²SCAN": 0.13, "in_the_perfect_film_in_r²SCAN": {"C_Q_MHz": -237, "η": 0.56}, "C_Q_MHz": {"r²SCAN": 226, "LAK": 234, "HSE06": 239}, "η": {"r²SCAN": 0.48, "LAK": 0.59, "HSE06": 0.5}}, {"nucleus": "¹¹⁵In of atom 10", "is": "a metal with a share of the trapped electrons", "neighbours": "O at 2.14, 2.22, 2.27 and 2.36 Å; nearest metal In at 2.84 Å", "from_the_defect_Å": 1.84, "in_the_perfect_film": "O at 2.08, 2.08, 2.16, 2.19 and 2.22 Å; nearest metal In at 3.07 Å", "moved_from_there_Å": 0.36, "s_electrons_gained_in_r²SCAN": 0.13, "in_the_perfect_film_in_r²SCAN": {"C_Q_MHz": 153, "η": 0.9}, "C_Q_MHz": {"r²SCAN": 202, "LAK": 210, "HSE06": 215}, "η": {"r²SCAN": 0.87, "LAK": 0.97, "HSE06": 0.9}}], "other_atoms_within_4_Å": {"columns": "the atom (and its neighbours), its distance from the defect in Å, C_Q in MHz in the perfect film in r²SCAN, the same here in r²SCAN, LAK and HSE06, and η here in r²SCAN", "rows": ["In 11 (5 O and 1 H, was 5 O) 2.18 202 163 163 172 0.37", "O 88 (In2Ga) 2.45 4.44 3.31 3.08 3.51 0.05", "O 90 (In2Ga) 2.55 4.68 4.13 3.76 4.46 0.45", "In 19 (5 O) 2.58 -130 187 185 196 0.58", "O 103 (In4) 2.61 -1.95 1.93 1.83 1.99 0.48", "O 160 (In3Zn) 2.62 -2.37 -1.63 -1.54 -1.78 0.77", "O 128 (In3Ga) 2.70 -2.70 -2.43 -2.32 -2.48 0.41", "O 111 (In3) 2.94 4.34 5.08 4.68 5.32 0.42", "O 125 (InGa2Zn) 3.00 3.47 -3.57 -3.45 -3.68 0.78", "O 149 (In2Ga) 3.09 5.43 5.18 4.86 5.37 0.20", "O 141 (In2Zn2) 3.19 -3.17 -4.35 -4.13 -4.60 0.52", "Ga 33 (4 O) 3.20 12.7 16.3 16.2 16.7 0.59", "O 157 (In2Ga) 3.21 2.15 1.84 1.82 1.96 0.68", "O 112 (In3Zn) 3.40 2.46 2.65 2.42 2.83 0.35", "O 142 (InGa2Zn) 3.40 1.92 2.01 2.01 2.07 0.78", "In 30 (6 O) 3.43 139 138 136 146 0.17", "In 4 (6 O) 3.61 186 224 220 236 0.22", "Zn 70 (4 O) 3.62 -17.5 -18.0 -18.2 -18.7 0.59", "O 80 (In3Zn) 3.66 2.86 -3.07 -2.90 -3.25 0.96", "O 150 (InGaZn) 3.67 4.24 4.19 3.93 4.41 0.45", "O 153 (In3Ga, was In2Ga) 3.74 5.11 4.04 3.83 4.20 0.72", "Ga 35 (5 O) 3.76 -18.8 -18.0 -18.1 -18.7 0.84", "In 9 (6 O) 3.76 -121 -123 -122 -132 0.51", "In 25 (5 O) 3.79 -317 -286 -283 -302 0.38", "O 130 (In2GaZn) 3.85 2.68 2.43 2.30 2.56 0.20"]}, "run_times": ["r²SCAN ground state, with core levels and field gradients, in VASP, 2 runs (168 atoms): 425 to 434 s each on 16 vCPUs (Intel Xeon).", "LAK ground state, with core levels and field gradients, in VASP (168 atoms): 808 s on 16 vCPUs (AMD EPYC).", "HSE06 ground state, with core levels and field gradients, in VASP (168 atoms): 2,880 s on 16 vCPUs (Intel Xeon)."]}